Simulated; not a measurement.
{"formula": "CsMgSbTe3", "space_group": "Cmc2_1", "property": "spin–orbit splittings at the band edges", "method": {"name": "r²SCAN with spin–orbit coupling", "program": "dft", "known_error": "In our tests on 11 semiconductors with no atom heavier than tellurium, r²SCAN's split-off energies were typically 5% under the measured ones (in Carrier and Wei, arXiv:cond-mat/0403409), while its gaps are usually too narrow, and its spin splittings have had only one test against measurement (Sakano et al., arXiv:1205.3005)."}, "notes": ["The bands, and so the gap, were made self-consistent with spin–orbit coupling, with no atom moved.", "Coordinates of k are in the reciprocal axes of the conventional cell.", "The remaining notes are on the crystal's structure and ground state.", "Without spin–orbit coupling, a narrow gap in r²SCAN+rVV10 of a compound of Sb, Te, Hg or Tl can be too wide as well as too narrow."], "structure": {"cell": {"a": 4.511, "b": 16.737, "c": 11.807}, "sites": [["Cs", "4a", 0, 0.2438, 0], ["Mg", "4a", 0, 0.0414, 0.4933], ["Sb", "4a", 0, 0.4936, 0.7386], ["Te", "4a", 0, 0.1201, 0.6997], ["Te", "4a", 0, 0.1285, 0.2943], ["Te", "4a", 0, 0.441, 0.5039]], "relaxed_in": "r²SCAN+rVV10", "starting_structure": "a calculated one, made by putting other elements into a structure from the Materials Project or the Crystallography Open Database and relaxing it with the learned potential PET-OMat"}, "values": {"r²SCAN_gap_without_the_coupling_eV": 0.74, "r²SCAN_gap_with_the_coupling_eV": 0.68, "valence_top_at": "near k = (0.23, 0.02, 0)", "conduction_bottom_at": "near k = (0, 0.67, 0)", "valence_spin_splitting_meV": 18, "conduction_spin_splitting_meV": 14, "conduction_spin_splitting_coefficient_α_eV_Å": 0.08}, "ground_state": {"method": "r²SCAN+rVV10", "program": "dft", "energy_above_hull_meV_per_atom": 18, "magnetic_order": "none"}, "notes_on_the_results": {"notes": ["Without the coupling, neither edge is a threefold level that lies clear of the other bands, so no split-off energy is given.", "Spins at the valence edge: the band's two branches lie 18 meV apart, with their spins roughly along [0 1 0]. The edge is a valley away from the k-points at which time reversal makes them meet, so it has no linear coefficient. Of such points the band comes nearest to the edge at the zone-boundary point k = (0, 1, 0), 380 meV lower, near which its branches part by 2αk, with α of 0.08 eV Å along [0 1 0] and next to nothing across it.", "Spins at the conduction edge: the band's two branches lie 14 meV apart. The edge lies 0.125 Å⁻¹ from the zone-boundary point k = (0, 1, 0), where time reversal makes them meet, and 3.9 meV lower than the band there. Near that point they part by 2αk, with a linear coefficient α of 0.08 eV Å across [0 0 1] and next to nothing along it. The spins turn the opposite way to k as k goes round the point, in Dresselhaus's pattern. Their component along any one axis makes up at most 59% of their squared length, with each direction of k weighted by its splitting squared. But the spin–orbit field that splits the branches keeps less to one axis than the spins do, since they follow it more fully along some axes than along others. The field's share, which is the largest α² over the sum of α² along α's three principal axes, is 56%, and counts as the overall share. Rashba's pattern makes up 1% of the spins' squared length, with the same weights."]}, "run_times": {"this_property": ["r²SCAN single point, 2 runs (12 atoms): 22 s (24 k-points) and 55 s (120 k-points) on 4 vCPUs (Intel Xeon).", "r²SCAN single point with band energies, 2 runs (12 atoms, 81 k-points): 12 s (bands at 83 k-points) and 12 s (bands at 40 k-points) on 16 vCPUs (AMD EPYC).", "r²SCAN single point with band energies (12 atoms, 81 k-points, bands at 20 k-points): 54 s on 4 vCPUs (Intel Xeon).", "r²SCAN+SOC single point with band energies (12 atoms, 48 k-points, with a search for the band edges over many further k-points): 52 s on 16 vCPUs (AMD EPYC).", "Together these used 29 vCPU-minutes."]}}